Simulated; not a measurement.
{"property": "formation energy and charge levels of a defect in a 2D semiconductor or insulator", "host": "monolayer h-BN (honeycomb)", "formula": "BN", "defect": "the atoms of PH on a site of N", "symbol": "PH_N", "series": ["Groups on a site of N, in monolayer h-BN, with what is put in changing", "Monolayers with PH on the site of an anion, with the host changing"], "method": "Plane-wave PAW DFT in our DFT code, on a free-standing monolayer that repeats only in its plane, with no symmetry and no vibrations. r²SCAN+rVV10 made 79 rough relaxations in a cell of 50 sites at one k-point, from different sites, remade bonds, random moves and net spins, and from the lowest neutral shapes among 120 relaxations in a learned potential. The search had no starts from the learned potential PET-MAD. In 3,051 other cases its starts gave a neutral form over 0.1 eV (4% of a typical gap) below the other first starts' in 1.0%, and such a form of another defect in 2.4%. That test covered only neutral states. r²SCAN+rVV10 relaxed the lowest few at each charge in the main cell of 162 sites at Γ, and HSE06, which has no dispersion here, relaxed the lowest few of those, and each charge's shape at the next. r²SCAN+rVV10 also tried HSE06's lowest. rev-vdW-DF2 relaxed only r²SCAN+rVV10's lowest, or failing that HSE06's. Each of these three functionals has its own lattice, which is held. Forces were brought under 0.025 eV/Å. The charges from −2 to +2 were tried. The screened hybrid is a single point on HSE06's structure. It is r²SCAN with a share of exact exchange that follows the sheet's calculated screening, from 18% at short range to 100% at long range. Spin–orbit coupling is only in the values that name it, which are single points with any moment along the normal. Each listed charge's lowest state in the main cell was tested by our DFT code's search for lower electronic states. A charged cell is corrected to a lone defect by our own form of the dielectric-slab correction (after Komsa and others, Phys. Rev. X 4, 031044), with r²SCAN+rVV10's static polarisabilities and the far atoms' potentials.", "lab_check_and_known_error": "This kind missed its lab check for levels, sites and ionisation energies, and passed it for the type of doping. The levels were measured by tunnelling in Mo and W dichalcogenides on substrates, while these sheets are free, and are themselves uncertain by 0.1 to 0.35 eV. With spin–orbit shifts added, HSE06's one-electron levels missed 21 measured depths by 0.30 eV on average (14% of the gap, against a mark of 10%), mostly by being shallower, and ordered 87% of clearly different pairs rightly. Its charge transition levels missed 12 by 0.29 eV (15%), the screened hybrid's by 0.27 (14%), and both ordered only 55% rightly. HSE06 had the measured type of doping in 24 of 26 cases, and the site, shape or spin in 10 of 14, some of them measured on thicker crystals, and two hosts' ionisation energies missed by 3% on average. Before doubtful measurements were set aside those were 25 of 29, 10 of 15 and, for three hosts, 6%. No formation energy was checked against a measurement. In r²SCAN+rVV10, and mostly in Mo and W dichalcogenides, a cell about twice as large moved formation energies and levels by 0.02 eV on average (under 1% of the mean energy or gap), though a shallow carrier's can move by 0.2. In that functional VASP repeated 49 formation energies to 0.02 eV on average (0.7% of their mean size), and 99 levels to under 0.01 eV (0.3% of the gap). In 59 cases from across this kind, a search with three times the starts found an HSE06 state that was over 0.1 eV lower (4% of a typical gap) at 10 of 195 charges, by up to 0.85 eV, though at none in a Mo or W dichalcogenide.", "definitions": "A defect counts as named while its guests stay near their sites and no other atom leaves its own by most of a bond. Other defects of the same atoms, such as swaps, weren't searched in full. Charge transition levels are thermodynamic, between the lowest shapes and spins found at each charge, and include the weakly screened energy of charging a sheet in vacuum. Of the band gaps, only the screened hybrid's and G₀W₀'s have that energy too, so a level just beyond another method's edge (a negative depth) can be inside a free sheet's gap. The screened hybrid's depths can be a few tenths of an eV too large, as its gap is mostly wider than G₀W₀'s and lacks spin–orbit coupling. A substrate or a dielectric would narrow the gap, and make donors and acceptors shallower. A carrier spreads over the cell if its mean weight on the outer half of the atoms is over 60% of that on all. A charge that is only such a carrier isn't counted, and a method that doesn't hold a charge has no value for its levels. A defect that is positive at mid-gap acts as a donor, and one that is negative as an acceptor, while a neutral one may still be a deep trap. There two charges are given where a level lies within 0.1 eV, and a neutral defect's spread carrier counts as given up. The screening length is 2π times the in-plane polarisability. One-electron levels are Kohn–Sham eigenvalues above that method's valence band, aligned by the far atoms with no charge correction. They're among the ten bands on either side of the last filled one, less those that spread over the cell. Without spin or spin–orbit coupling each holds two electrons. HSE06's solid reservoirs have r²SCAN+rVV10's cells, which are scaled to its own minimum unless they hold layers, chains or molecules. In a limit that is rich in one of the host's elements, the monolayer sets the other's, and no further compound is considered. A method in which the monolayer is unstable against its elements has no such limits. Heights count from the bent sheet, and nearest atoms are in Å from the defect's middle, with z along the normal. Moments are Hirshfeld's. A small v is a vacancy.", "notes": ["The bottom of this sheet's conduction band is a weakly bound state near the vacuum level, so depths from it are less sure.", "PH_N(+1) bends or strains the whole cell, so its energy depends on the cell's size.", "PH_N(0) is counted, in r²SCAN+rVV10 and the runs that start from it, with another shape. There: One P lies 1.53 Å along the normal and 0.11 Å sideways from a site of N, with 2 B at 1.92 Å. From it, that site's other neighbours are 1 B at 2.52 Å. One H lies 1.20 Å along the normal and 0.50 Å sideways from a site of N, with 1 B at 1.20 Å. The sheet bends by 0.5 Å across the cell.", "PH_N(-1) bends or strains the whole cell, so its energy depends on the cell's size.", "At the charge +2, r²SCAN+rVV10 didn't hold a further hole at the defect.", "At the charge -2, r²SCAN+rVV10 didn't hold a further electron at the defect."], "host_values": {"lattice_constants_Å": {"HSE06": [2.495], "r²SCAN+rVV10": [2.499], "rev-vdW-DF2": [2.509]}, "bonds_in_HSE06_Å": {"B–N": [1.44]}, "band_gap_eV": {"HSE06": 5.67, "screened hybrid": 7.72, "r²SCAN+rVV10": 5.21, "rev-vdW-DF2": 4.36, "r²SCAN+rVV10 with spin–orbit coupling": 5.21, "G₀W₀ from r²SCAN, on HSE06's structure": 7.34}, "valence_band_from_the_vacuum_eV": {"HSE06": -6.57, "screened hybrid": -7.85, "r²SCAN+rVV10": -6.04, "rev-vdW-DF2": -5.97, "r²SCAN+rVV10 with spin–orbit coupling": -6.04}, "static_screening_length_in_r²SCAN+rVV10_Å": 8.6, "formation_energy_eV_per_formula_unit": {"HSE06": -2.67, "r²SCAN+rVV10": -2.69, "rev-vdW-DF2": -2.55}}, "formation_energy_when_neutral_eV": {"caution": "Some of these results are doubtful; see the notes after them.", "from black P, H₂ gas and N₂ gas": {"HSE06": 5.63, "r²SCAN+rVV10": 5.67, "rev-vdW-DF2": 5.52}, "on the two limits": "They are lower bounds, since a guest's own compounds with the host's elements may form first, which can raise them by several eV.", "B-rich, with P from black P and H from H₂ gas": {"HSE06": 2.96, "r²SCAN+rVV10": 2.99, "rev-vdW-DF2": 2.97}, "N-rich, with P from black P and H from H₂ gas": {"HSE06": 5.63, "r²SCAN+rVV10": 5.67, "rev-vdW-DF2": 5.52}, "notes_on_the_results": {"caution": ["At the charge 0, r²SCAN+rVV10 has another shape or spin than HSE06, and rev-vdW-DF2 starts from that. In that shape the group has parted. The defect bends or strains the whole cell, so its energies depend on the cell's size, and a substrate would change them."]}}, "charge_with_the_Fermi_level_at_mid_gap": {"HSE06": "0", "screened hybrid": "0", "r²SCAN+rVV10": "0 or -1", "rev-vdW-DF2": "0"}, "charges_stable_within_the_gap": {"HSE06": [1, 0, -1], "screened hybrid": [1, 0, -1]}, "charge_transition_levels": [{"transition": "(+1/0)", "caution": "Some of these results are doubtful; see the notes after them.", "from_the_vacuum_eV": {"HSE06": -4.2, "screened hybrid": -4.27, "r²SCAN+rVV10": -4.32, "rev-vdW-DF2": -4.45, "r²SCAN+rVV10 with spin–orbit coupling": -4.32}, "above_the_valence_band_eV": {"HSE06": 2.37, "screened hybrid": 3.58, "r²SCAN+rVV10": 1.72, "rev-vdW-DF2": 1.52, "r²SCAN+rVV10 with spin–orbit coupling": 1.72}, "below_the_conduction_band_eV": {"HSE06": 3.3, "screened hybrid": 4.14, "r²SCAN+rVV10": 3.48, "rev-vdW-DF2": 2.84, "r²SCAN+rVV10 with spin–orbit coupling": 3.48}, "notes_on_the_results": {"caution": ["At the charge 0, r²SCAN+rVV10 has another shape or spin than HSE06, and rev-vdW-DF2 starts from that. In that shape the group has parted."]}}, {"transition": "(0/-1)", "caution": "Some of these results are doubtful; see the notes after them.", "from_the_vacuum_eV": {"HSE06": -3.38, "screened hybrid": -3.49, "r²SCAN+rVV10": -3.36, "rev-vdW-DF2": -3.59, "r²SCAN+rVV10 with spin–orbit coupling": -3.36}, "above_the_valence_band_eV": {"HSE06": 3.19, "screened hybrid": 4.36, "r²SCAN+rVV10": 2.69, "rev-vdW-DF2": 2.38, "r²SCAN+rVV10 with spin–orbit coupling": 2.69}, "below_the_conduction_band_eV": {"HSE06": 2.48, "screened hybrid": 3.36, "r²SCAN+rVV10": 2.52, "rev-vdW-DF2": 1.98, "r²SCAN+rVV10 with spin–orbit coupling": 2.52}, "notes_on_the_results": {"caution": ["In HSE06 at the charge -1 the group has parted, so this level includes breaking its bond. At the charge 0, r²SCAN+rVV10 has another shape or spin than HSE06, and rev-vdW-DF2 starts from that. In that shape the group has parted."]}}], "agreement_of_the_methods": "HSE06, r²SCAN+rVV10 and rev-vdW-DF2 agree on the sign of the formation energy from the elements, and span 0.15 eV, or 3% of the largest. HSE06, screened hybrid, r²SCAN+rVV10 and rev-vdW-DF2 agree on its charge at mid-gap, though a level lies close to there. From the vacuum, the 4 functionals' (+1/0) levels span 0.25 eV, or 4% of HSE06's gap. From the vacuum, the 4 functionals' (0/-1) levels span 0.23 eV, or 4% of HSE06's gap.", "states": [{"charge": 1, "method": "HSE06", "net_spin_μB": 0, "structure": "One P lies 1.08 Å along the normal from a site of N, with 1 H at 1.40 Å and 3 B at 1.89 Å. One H lies 2.48 Å along the normal from a site of N, with 1 P at 1.40 Å. The sheet bends by 0.9 Å across the cell.", "Bader_charges_e": ["P -0.45", "H -0.43"], "one_electron_levels_in_the_gap_eV": {"HSE06": ["3.14: empty, 55% on B, 18% on N, 13% on H, 13% on P", "5.01 (×2): empty, 62% on B, 20% on N, 11% on H, 7% on P", "5.47: empty, 45% on B, 35% on N, 17% on H", "5.60 (×2): empty, 65% on B, 24% on N, 7% on H, 5% on P"], "r²SCAN+rVV10 with spin–orbit coupling": ["2.35 (×2): empty", "4.24 (×4): empty", "4.87 (×4): empty", "4.93 (×2): empty", "5.14 (×2): empty", "5.18 (×2): empty"]}, "charge_correction_eV": 0.93, "nearest_atoms": ["P 0.00 0.00 1.91", "H 0.00 0.00 3.32", "B -1.47 0.85 1.07", "B 1.47 0.85 1.07", "B 0.00 -1.70 1.07", "N 2.56 0.01 0.75", "N -1.29 2.21 0.75", "N 1.27 -2.23 0.75", "N 1.29 2.21 0.75", "N -2.56 0.01 0.75", "N -1.27 -2.23 0.75", "B 2.52 -1.46 0.68", "B 0.00 2.91 0.68", "B -2.52 -1.46 0.68"]}, {"charge": 0, "method": "HSE06", "net_spin_μB": 1, "structure": "One P lies 1.21 Å along the normal from a site of N, with 1 H at 1.48 Å and 3 B at 1.88 Å. One H lies 2.69 Å from the sheet's middle plane, in line with a site of N along the normal, with 1 P at 1.48 Å. The sheet bends by 0.8 Å across the cell.", "largest_moments_μB": ["P 0.20", "H 0.17", "B 0.12", "B 0.12", "B 0.12"], "Bader_charges_e": ["P -0.66", "H -0.42"], "one_electron_levels_in_the_gap_eV": {"HSE06": ["2.90: up, filled, 52% on B, 17% on H, 17% on N, 14% on P", "4.26: down, empty, 59% on B, 15% on H, 14% on N, 11% on P"], "r²SCAN+rVV10 with spin–orbit coupling": ["0.72: filled", "2.25: empty", "4.85: empty", "4.90: empty", "5.19: empty"]}, "nearest_atoms": ["P 0.00 0.00 1.97", "H 0.00 0.00 3.45", "B -1.39 0.80 1.00", "B 1.39 0.80 1.00", "B 0.00 -1.60 1.00", "N -1.27 2.20 0.66", "N 1.27 -2.20 0.66", "N 2.54 0.00 0.66", "N 1.27 2.20 0.66", "N -1.27 -2.20 0.67", "N -2.54 0.00 0.67", "B 2.51 -1.45 0.59", "B 0.00 2.90 0.59", "B -2.51 -1.45 0.59"], "next_states_found": [{"higher_by_eV": {"HSE06": 0.03}, "net_spin_μB": 1, "structure": "One P lies 1.54 Å along the normal and 0.10 Å sideways from a site of N, with 2 B at 1.92 Å. From it, that site's other neighbours are 1 B at 2.54 Å. One H lies 1.18 Å along the normal and 0.49 Å sideways from a site of N, with 1 B at 1.20 Å. The sheet bends by 0.5 Å across the cell."}]}, {"charge": -1, "method": "HSE06", "net_spin_μB": 0, "structure": "One P lies 1.36 Å along the normal and 0.15 Å sideways from a site of N, with 3 B at 1.88 (×2) and 2.04 Å. One H lies 1.21 Å along the normal and 0.61 Å sideways from a site of N, with 1 B at 1.23 Å. The sheet bends by 0.6 Å across the cell.", "Bader_charges_e": ["P -0.54", "H -0.65"], "one_electron_levels_in_the_gap_eV": {"HSE06": ["0.27: filled, 74% on N, 16% on B, 8% on P", "0.46: filled, 83% on N, 16% on B", "0.55: filled, 40% on N, 35% on B, 24% on P", "1.28: filled, 54% on P, 26% on B, 11% on N, 9% on H", "2.29: filled, 33% on N, 30% on P, 25% on B, 12% on H"], "r²SCAN+rVV10 with spin–orbit coupling": ["0.26 (×2): filled", "0.47 (×2): filled", "0.54 (×2): filled", "1.21 (×2): filled", "2.17 (×2): filled"]}, "charge_correction_eV": 0.95, "nearest_atoms": ["P -0.09 -0.05 -1.87", "H 0.31 0.17 0.77", "B 0.95 0.55 -0.22", "B -1.55 0.67 -0.93", "B -0.20 -1.68 -0.94", "N 2.30 -0.15 -0.26", "N 1.01 2.06 -0.24", "N -1.49 2.06 -0.52", "N 1.04 -2.32 -0.54", "N -2.74 -0.11 -0.61", "N -1.47 -2.32 -0.62", "B 2.28 -1.57 -0.36", "B -0.22 2.76 -0.34", "B -2.71 -1.56 -0.56"], "next_states_found": [{"higher_by_eV": {"HSE06": 0.01}, "net_spin_μB": 0, "structure": "One B lies 0.94 Å along the normal and 0.38 Å sideways from a site of B, with 1 H at 1.23 Å, 2 N at 1.55 Å and 1 P at 1.96 Å. One P lies 1.33 Å along the normal and 0.08 Å sideways from a site of N, with 3 B at 1.87 (×2) and 1.96 Å. One H lies 2.06 Å along the normal and 1.01 Å sideways from a site of B, with 1 B at 1.23 Å. Those two sites are 1.43 Å apart. The sheet bends by 0.8 Å across the cell."}, {"higher_by_eV": {"HSE06": 1.54}, "net_spin_μB": 0, "structure": "One P lies 1.40 Å along the normal from a site of N, with 1 H at 1.54 Å and 3 B at 1.88 Å. One H lies 2.93 Å from the sheet's middle plane, in line with a site of N along the normal, with 1 P at 1.54 Å. The sheet bends by 0.6 Å across the cell."}]}], "lowest_neutral_shapes_of_the_search": [{"method": "r²SCAN+rVV10, roughly, in the small cell", "above_the_lowest_eV": 0.0, "net_spin_μB": 1, "structure": "One P lies 1.52 Å along the normal and 0.09 Å sideways from a site of N, with 2 B at 1.92 Å. From it, that site's other neighbours are 1 B at 2.52 Å. One H lies 1.20 Å along the normal and 0.51 Å sideways from a site of N, with 1 B at 1.20 Å. The sheet bends by 0.4 Å across the cell."}, {"method": "r²SCAN+rVV10, roughly, in the small cell", "above_the_lowest_eV": 0.09, "net_spin_μB": 1, "structure": "One P lies 1.22 Å along the normal from a site of N, with 1 H at 1.48 Å and 3 B at 1.88 Å. One H lies 2.70 Å from the sheet's middle plane, in line with a site of N along the normal, with 1 P at 1.48 Å. The sheet bends by 0.5 Å across the cell."}, {"method": "r²SCAN+rVV10, roughly, in the small cell", "above_the_lowest_eV": 0.6, "net_spin_μB": 1, "structure": "One P lies 1.28 Å along the normal and 0.12 Å sideways from a site of N, with 3 B at 1.89 (×2) and 1.98 Å. One H lies 1.83 Å from the sheet's middle plane, leaning from its nearest atom, with 1 B at 1.33 Å. The sheet bends by 0.5 Å across the cell."}, {"method": "r²SCAN+rVV10, roughly, in the small cell", "above_the_lowest_eV": 0.9, "net_spin_μB": 1, "structure": "One P lies 1.69 Å along the normal and 0.27 Å sideways from a site of N, with 1 H at 1.41 Å and 2 B at 1.94 Å. From it, that site's other neighbours are 1 B at 2.73 Å. One H lies 1.91 Å along the normal and 1.14 Å sideways from a site of N, with 1 P at 1.41 Å. The sheet bends by 0.3 Å across the cell."}], "run_times": ["r²SCAN+rVV10 single point in our DFT code (50 atoms): 9 s on 4 vCPUs (AMD EPYC).", "r²SCAN+rVV10 rough relaxations of the search, up to eight in turn, in our DFT code, 15 runs (51 atoms): 55 to 3,099 s each on 4 vCPUs (AMD EPYC 9755).", "relaxations with a learned potential, and not DFT (51 atoms): 8 s on one shared H100.", "r²SCAN+rVV10 single point in our DFT code, 5 runs (162 to 163 atoms): 28 to 122 s each on 16 vCPUs (AMD EPYC, AMD EPYC 9755).", "r²SCAN+rVV10 relaxation in our DFT code, 7 runs (163 atoms): 169 to 1,434 s each on 16 vCPUs (AMD EPYC 9755).", "HSE06 single point in our DFT code (162 atoms): 16 s on one H200.", "HSE06 relaxation in our DFT code, 9 runs (163 atoms): 14 to 66 s each on one H100.", "HSE06 search for a lower electronic state in our DFT code, 5 runs (163 atoms): 29 to 45 s each on one H100.", "r²SCAN+rVV10 search for a lower electronic state in our DFT code, 5 runs (163 atoms): 186 to 302 s each on 16 vCPUs (AMD EPYC 9755).", "screened hybrid single point in our DFT code (162 atoms): 33 s on one H200.", "screened hybrid single point with a search for a lower electronic state in our DFT code, 3 runs (163 atoms): 39 to 83 s each on one H100.", "rev-vdW-DF2 single point in our DFT code (162 atoms): 27 s on 16 vCPUs (AMD EPYC).", "rev-vdW-DF2 relaxation with a search for a lower electronic state in our DFT code, 3 runs (163 atoms): 156 to 306 s each on 16 vCPUs (AMD EPYC 9755).", "r²SCAN+rVV10 spin–orbit single point in our DFT code (162 atoms): 14 s on one H200.", "r²SCAN+rVV10 spin–orbit single point with a search for a lower electronic state in our DFT code, 3 runs (163 atoms): 13 to 27 s each on one H100."]}